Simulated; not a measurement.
{"formula": "Zr4C2TeSe", "space_group": "P-6m2", "property": "surface energy and work function", "of": {"face": "(0 0 0 1)", "termination": "half a plane of Te, with Zr at 2.15 Å beneath it as cut"}, "method": {"name": "r²SCAN on a slab", "program": "dft", "known_error": "In our r²SCAN tests, work functions were 0.2 eV too low on average and up to 0.7 (37 faces of 16 crystals), and five elements' mean surface energies within 21% of measurement; compounds' are untested."}, "notes": ["The surface stress is rough: in our test on one face of a metal, it went from 0.8 to 1.9 N/m with the mesh and the thickness.", "The cut leaves half of one plane on each side, and a face that ends in a whole plane can have very different values.", "The cut breaks 27.9 Zr–Te (2.96 Å) bonds per nm², for the two new faces together.", "The slab is bare and stoichiometric. A learned potential (PET-OMat) chose its cut and starting positions, from which r²SCAN relaxed it. A reconstruction may have been missed, and no other thickness was tried.", "The values leave out spin–orbit coupling."], "structure": {"cell": {"a": 3.522, "c": 12.927}, "sites": [["Zr", "2g", 0, 0, 0.3503], ["Zr", "2h", "1/3", "2/3", 0.1666], ["C", "2i", "2/3", "1/3", 0.2594], ["Te", "1a", 0, 0, 0], ["Se", "1d", "1/3", "2/3", 0.5]], "relaxed_in": "r²SCAN", "starting_structure": "a calculated one from the Open Quantum Materials Database", "slab": {"atoms": 16, "thickness_A": 12.9, "surface_cell": {"a": 3.52, "b": 6.1, "gamma": 90.0}}}, "values": {"surface_energy_J_per_m2": 0.99, "work_function_eV": 4.77, "tensile_surface_stress_averaged_over_directions_N_per_m": 3.7, "outer_atoms_move_out_from_slab_middle_A": {"Te": 0.03}}, "ground_state": {"method": "r²SCAN", "program": "dft", "energy_above_hull_meV_per_atom": 5, "magnetic_order": "none"}, "run_times": {"this_property": ["The learned potential PET-OMat, first guess at the structure, which DFT may not use (8 atoms): 12 s on 4 vCPUs (AMD EPYC).", "The learned potential PET-OMat, screening and relaxations of candidate slabs, 3 runs (at most 112 atoms): from 67 s (1 face) to 3.4 min (13 faces) on 16 vCPUs (AMD EPYC), summing to 5.7 min.", "r²SCAN relaxation in a fixed cell, 3 runs (cell with vacuum): from 33 s (16 atoms, 66 k-points, 5 steps) to 1.9 min (32 atoms, 33 k-points, 6 steps) on 16 vCPUs (Intel Xeon), summing to 3.7 min.", "r²SCAN single point, 4 runs: from 37 s (16 atoms, 144 k-points, cell with vacuum) to 2.9 min (32 atoms, 80 k-points, cell with vacuum) on 16 vCPUs (Intel Xeon), summing to 5.5 min.", "r²SCAN single point, 2 runs (8 atoms, 1,760 k-points): 2.1 to 3.3 min each on 4 vCPUs (Intel Xeon).", "Together these used 4.4 vCPU-hours.", "These runs were for 3 cuts of its faces together."]}}